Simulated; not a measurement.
{"molecule": "MoH2F3", "what": "How trifluorodihydridomolybdenum ionises, takes up an electron and breaks into ions, in the gas", "formula": "H2F3Mo", "about": "Each species is calculated as one molecule in vacuum, in its lowest form found. Molecules are chosen to fill series, and some have never been made.", "series": ["The ions of MH2F3, in the gas", "The ions of MoHₙF3, in the gas", "The ions of MoH₅₋ₙFₙ, in the gas", "The ions of MoH2Fₙ, in the gas", "Ions by the loss of H from MH2F3, in the gas", "Ions by the loss of H from MoH₅₋ₙFₙ, in the gas", "Ions by the loss of H from MoH2Fₙ, in the gas", "Ions by the loss of F from MH2F3, in the gas", "Ions by the loss of F from MoHₙF3, in the gas", "Ions by the loss of F from MoH₅₋ₙFₙ, in the gas", "Ions by the loss of F from MoH2Fₙ, in the gas"], "method": {"program": "PySCF 2.15.1, with density fitting. Our own code converges most of its orbitals, by direct minimisation, moves the atoms, and does some of its sums in a faster order.", "structures": "Relaxed in ωB97X-D3(BJ) and def2-TZVP (def2-SVP on C and H past 12 atoms), with core potentials beyond Kr, and with diffuse s and p functions for an anion. Differences of its forces gave the harmonic vibrations. Hirshfeld's charges and spins rest on spherical, spin-restricted Hartree–Fock atoms in their ground configurations, with fractional fillings.", "search": "A neutral's shapes, conformers and spins were searched with the learned potential OrbMol-v2, and then with DFT. Each ion was relaxed in its likely spins, first in def2-SVP, from the neutral's structure, from forms that the potential proposed and, with up to 8 atoms, from stretched and bent ones. It's the lowest form that any start reached, even if its bonds changed. Other isomers weren't searched for, and may lie lower. For MoH2F3⁺, a low form with other bonds that the search had passed over was then tried in ωB97M-V. Whatever its spin, such a further form is given only if, with the shared terms, it's over 0.05 eV below the first in ωB97M-V, and below it in another functional too.", "energies": "Differences of single points on those structures, with all electrons and scalar relativity (X2C), in x2c-TZVPPall with diffuse s, p and d functions (on H, x2c-TZVPall with a diffuse s). Each electronic state is the lowest found in ωB97X-D3(BJ), and the other methods start from it. Open shells are unrestricted, and so is a singlet where that was found to lower it. The main method is ωB97M-V, whose VV10 term is added after convergence, and B2GP-PLYP is a double hybrid. Each species has the spin that is lowest in ωB97M-V, unless all three other functionals put another lower. PBE0, and r²SCAN more so, tend to spread a hole or an extra electron too widely, which makes such ions too stable. An anion counts only if it holds its electron, in ωB97M-V and at its own structure, since the energy of one that doesn't depends on the basis.", "CCSD(T)": "On BHandHLYP's determinant of the same state, in x2c-QZVPPall with diffuse s to f functions (on H, x2c-TZVPPall with diffuse s and p). The empty orbitals are cut to the natural ones with fillings over about 10⁻⁴, and MP2 adds the rest. The valence is correlated, with the outer core of groups 1 to 12 and the filled d shell of groups 13 and 14. It isn't extrapolated to a complete basis.", "shared_terms": "Every method's value includes the same spin–orbit shift, from two-component X2C with Boettger's screening, in a split-valence basis, with 30% exact and 70% non-collinear Slater exchange, whose spin part is scaled where a transition metal's spin would otherwise change. In tests that scaling itself lowered a state by up to 0.14 eV (2% of an ionisation energy), and which states had it isn't recorded. The shift can also miss much of a degenerate level's lowering, which matters most in small radicals of heavy metals. Adiabatic values and thresholds are for 0 K, with the same unscaled zero-point energies. Vertical ones have none. An affinity is positive where the anion lies below the neutral.", "neutrals_whose_search_was_refined_in_PBE0-D3(BJ)_in_dft": ["MoHF3"]}, "checks_against_measurements": ["On 24 measured vertical ionisation energies of transition metals' compounds (d⁰ and d¹⁰ halides and oxides, metallocenes and two carbonyls), ωB97M-V is off by a mean of 0.22 eV (2.3%), which passes the limit of 5% that was set beforehand, as do its trends. It had no case like this one, so this counts as unchecked.", "On 23 measured adiabatic ionisation energies of transition metals' compounds (small oxides, carbonyls, Cp compounds and three monofluorides), ωB97M-V is off by a mean of 0.22 eV (2.9%), which passes the limit of 5% that was set beforehand, as do its trends. It had no case like this one, so this counts as unchecked.", "On 36 measured adiabatic electron affinities of transition metals' compounds (mostly oxides and carbonyls, with only two halides), ωB97M-V is off by a mean of 0.20 eV (9.8%), which passes the limit of 12% that was set beforehand, as do its trends. It had no case like this one, so this counts as unchecked.", "On 14 measured vertical detachment energies (two thirds of them of metal halides' closed-shell anions), ωB97M-V is off by a mean of 0.13 eV (2.7%), but that is too few to judge. It gave no value for 1 more. Its mean signed error is -2.0%, and its largest is 0.22 eV. Its differences between related molecules are 17% off, and 5 of the 5 that are clearly not zero have the right sign. The other methods' mean errors are PBE0-D3(BJ) 11.1% on 14, r²SCAN-D4 15.0% on 14, B2GP-PLYP-D3(BJ) 5.4% on 14, CCSD(T) 1.2% on 14.", "On 16 measured thresholds of dissociative ionisation (of halomethanes, three hydrides and three carbonyls), ωB97M-V is off by a mean of 0.25 eV (2.1%), which passes the limit of 3% that was set beforehand, as do its trends. It had no case like this one, so this counts as unchecked.", "Vertical affinities and the other thresholds have no check of their own."], "check_of_the_search": "120 of these molecules, of up to 25 atoms, were drawn at random and calculated again from other starts, with twice the search. Of 63 main-group ones, 59 kept their ionisation energies and adiabatic affinity within 0.05 eV (about 0.5% of an ionisation energy), and in 1 a value changed by over 0.2 eV or only one search found the ion. Of 57 with a transition metal, 54 kept their ionisation energies and adiabatic affinity within 0.05 eV (about 0.5% of an ionisation energy), and in none a value changed by over 0.2 eV or only one search found the ion.", "check_in_a_second_code": "Psi4 1.11 repeated ωB97M-V's single points for 56 small molecules drawn at random, from its own first guess and with no search for the electronic state. Of 99 adiabatic ionisation energies and affinities, 88 agree within 0.02 eV (about 0.2% of an ionisation energy, or 1% of an affinity), and 9 differ by over 0.1 eV. In 8 of those Psi4's total energies are the higher, as they would be if it stopped in a higher state. The median difference is 0.3 meV. ", "doubts": ["Some of these results are doubtful; see the notes after them."], "ionisation": {"vertical_ionisation_energy": {"eV": {"ωB97M-V": 9.78, "PBE0-D3(BJ)": 9.75, "r²SCAN-D4": 9.47, "B2GP-PLYP-D3(BJ)": 9.65, "CCSD(T)": 9.7}, "agreement": "They agree on its sign, and span 0.31 eV (3% of ωB97M-V's).", "of_which_eV": {"spin–orbit": 0.0}}, "adiabatic_ionisation_energy": {"the_ion_is": "rearranged", "eV": {"ωB97M-V": 8.77, "PBE0-D3(BJ)": 8.76, "r²SCAN-D4": 8.76, "B2GP-PLYP-D3(BJ)": 8.74, "CCSD(T)": 8.86}, "agreement": "They agree on its sign, and span 0.12 eV (1% of ωB97M-V's).", "of_which_eV": {"zero-point": 0.03, "spin–orbit": 0.0}}, "the_ion's_relaxation_from_the_neutral's_structure_in_ωB97M-V_eV": -1.03, "the_orbital_that_is_emptied_in_ωB97M-V": {"percent_on": {"Mo 4d": 76, "F 2p": 20, "beyond the free atoms' filled and partly filled shells": 4}, "rms_radius_Å": 1.2, "without_that_electron_it_is_a": "singlet"}, "notes": ["MoH2F3⁺ has 1 new H–H contact at a bonding distance (0.79 Å).", "A spectrum is unlikely to show the adiabatic value, since that form is so unlike the neutral, and a barrier may lie between them."]}, "attachment": {"vertical_electron_affinity": {"eV": {"ωB97M-V": 1.05, "PBE0-D3(BJ)": 0.89, "r²SCAN-D4": 0.67, "B2GP-PLYP-D3(BJ)": 0.94, "CCSD(T)": 1.0}, "agreement": "They agree on its sign, and span 0.38 eV (36% of ωB97M-V's).", "of_which_eV": {"spin–orbit": 0.01}}, "adiabatic_electron_affinity": {"eV": {"ωB97M-V": 2.22, "PBE0-D3(BJ)": 2.09, "r²SCAN-D4": 2.04, "B2GP-PLYP-D3(BJ)": 2.16, "CCSD(T)": 2.22}, "agreement": "They agree on its sign, and span 0.18 eV (8% of ωB97M-V's).", "of_which_eV": {"zero-point": 0.08, "spin–orbit": 0.01}}, "anion's_vertical_detachment_energy": {"eV": {"ωB97M-V": 3.52, "PBE0-D3(BJ)": 3.45, "r²SCAN-D4": 3.19, "B2GP-PLYP-D3(BJ)": 3.41, "CCSD(T)": 3.46}, "agreement": "They agree on its sign, and span 0.33 eV (9% of ωB97M-V's).", "of_which_eV": {"spin–orbit": 0.0}}, "the_ion's_relaxation_from_the_neutral's_structure_in_ωB97M-V_eV": -1.1, "the_extra_electron's_orbital_in_the_relaxed_anion_in_ωB97M-V": {"percent_on": {"Mo 4d": 77, "F 2p": 18, "beyond the free atoms' filled and partly filled shells": 4}, "rms_radius_Å": 1.2, "without_that_electron_it_is_a": "doublet"}}, "breaking": {"a_threshold_is": "The least energy that an electron has to bring, for two parts at rest in their lowest forms. An ion can appear later than that, since no barrier or rate of breaking is calculated, and attachment happens only at the molecule's resonances, which aren't calculated either. A negative threshold means that the step gives out energy. To break a bond into neutrals or an ion pair, an electron usually has to excite the molecule first, which can take several eV more than the energy given. Only the breaks that are listed were calculated, and another, such as one within a ligand or the loss of H2 or HX, may need less.", "breaks": [{"parts": [{"species": "MoHF3", "name": "trifluorohydridomolybdenum", "spins": {"MoHF3": "triplet", "MoHF3⁺": "doublet", "MoHF3⁻": "quartet"}, "in_ωB97M-V_eV": {"adiabatic ionisation energy": 9.56, "adiabatic electron affinity": 1.49}}, {"species": "H", "name": "hydrogen atom", "spins": {"H": "doublet", "H⁺": "singlet", "H⁻": "singlet"}, "in_ωB97M-V_eV": {"adiabatic ionisation energy": 13.45, "adiabatic electron affinity": 0.76}}], "thresholds": [{"bond dissociation energy at 0 K": "MoH2F3 → MoHF3 + H", "eV": {"ωB97M-V": 1.72, "PBE0-D3(BJ)": 1.67, "r²SCAN-D4": 1.79, "B2GP-PLYP-D3(BJ)": 1.66, "CCSD(T)": 1.77}, "agreement": "They agree on its sign, and span 0.13 eV (8% of ωB97M-V's).", "of_which_eV": {"zero-point": -0.21, "spin–orbit": 0.0}}, {"dissociative ionisation": "e⁻ + MoH2F3 → MoHF3⁺ + H + 2 e⁻", "eV": {"ωB97M-V": 11.28, "PBE0-D3(BJ)": 11.2, "r²SCAN-D4": 11.13, "B2GP-PLYP-D3(BJ)": 11.16, "CCSD(T)": 11.31}, "agreement": "They agree on its sign, and span 0.18 eV (2% of ωB97M-V's).", "of_which_eV": {"zero-point": -0.19, "spin–orbit": 0.0}, "dissociation_energy_of_MoH2F3⁺_into_these_in_ωB97M-V_eV": 2.51}, {"dissociative ionisation": "e⁻ + MoH2F3 → MoHF3 + H⁺ + 2 e⁻", "eV": {"ωB97M-V": 15.17, "PBE0-D3(BJ)": 15.31, "r²SCAN-D4": 15.4, "B2GP-PLYP-D3(BJ)": 15.24, "CCSD(T)": 15.37}, "agreement": "They agree on its sign, and span 0.23 eV (2% of ωB97M-V's).", "of_which_eV": {"zero-point": -0.21, "spin–orbit": 0.0}, "dissociation_energy_of_MoH2F3⁺_into_these_in_ωB97M-V_eV": 6.4}, {"dissociative attachment": "e⁻ + MoH2F3 → MoHF3⁻ + H", "eV": {"ωB97M-V": 0.23, "PBE0-D3(BJ)": 0.27, "r²SCAN-D4": 0.49, "B2GP-PLYP-D3(BJ)": 0.23, "CCSD(T)": 0.26}, "agreement": "They agree on its sign, and span 0.26 eV (113% of ωB97M-V's).", "of_which_eV": {"zero-point": -0.28, "spin–orbit": 0.0}, "dissociation_energy_of_MoH2F3⁻_into_these_in_ωB97M-V_eV": 2.45}, {"dissociative attachment": "e⁻ + MoH2F3 → MoHF3 + H⁻", "eV": {"ωB97M-V": 0.96, "PBE0-D3(BJ)": 1.09, "r²SCAN-D4": 1.12, "B2GP-PLYP-D3(BJ)": 1.15, "CCSD(T)": 1.05}, "agreement": "They agree on its sign, and span 0.19 eV (20% of ωB97M-V's).", "of_which_eV": {"zero-point": -0.21, "spin–orbit": 0.0}, "dissociation_energy_of_MoH2F3⁻_into_these_in_ωB97M-V_eV": 3.18}, {"ion pair": "e⁻ + MoH2F3 → MoHF3⁺ + H⁻ + e⁻", "eV": {"ωB97M-V": 10.52, "PBE0-D3(BJ)": 10.62, "r²SCAN-D4": 10.45, "B2GP-PLYP-D3(BJ)": 10.65, "CCSD(T)": 10.59}, "agreement": "They agree on its sign, and span 0.20 eV (2% of ωB97M-V's).", "of_which_eV": {"zero-point": -0.19, "spin–orbit": 0.0}}]}, {"parts": [{"species": "MoH2F2", "name": "difluorodihydridomolybdenum", "spins": {"MoH2F2": "triplet", "MoH2F2⁺": "doublet", "MoH2F2⁻": "quartet"}, "in_ωB97M-V_eV": {"adiabatic ionisation energy, to MoH2F2⁺ (rearranged)": 8.88, "adiabatic electron affinity": 1.41}, "notes": ["MoH2F2⁺ has 1 new H–H contact at a bonding distance (0.89 Å).", "In the search's def2-SVP, the lowest form with the neutral's bonds is a doublet 0.1 eV higher, which may not be a minimum."]}, {"species": "F", "name": "fluorine atom", "spins": {"F": "doublet", "F⁺": "triplet", "F⁻": "singlet"}, "in_ωB97M-V_eV": {"adiabatic ionisation energy": 17.43, "adiabatic electron affinity": 3.34}}], "thresholds": [{"bond dissociation energy at 0 K": "MoH2F3 → MoH2F2 + F", "eV": {"ωB97M-V": 4.31, "PBE0-D3(BJ)": 4.28, "r²SCAN-D4": 4.5, "B2GP-PLYP-D3(BJ)": 4.34, "CCSD(T)": 4.38}, "agreement": "They agree on its sign, and span 0.22 eV (5% of ωB97M-V's).", "of_which_eV": {"zero-point": -0.11, "spin–orbit": 0.0}}, {"dissociative ionisation": "e⁻ + MoH2F3 → MoH2F2⁺ (rearranged) + F + 2 e⁻", "eV": {"ωB97M-V": 13.19, "PBE0-D3(BJ)": 13.28, "r²SCAN-D4": 13.56, "B2GP-PLYP-D3(BJ)": 13.26, "CCSD(T)": 13.33}, "agreement": "They agree on its sign, and span 0.37 eV (3% of ωB97M-V's).", "of_which_eV": {"zero-point": -0.03, "spin–orbit": -0.01}, "dissociation_energy_of_MoH2F3⁺_into_these_in_ωB97M-V_eV": 4.42}, {"dissociative ionisation": "e⁻ + MoH2F3 → MoH2F2 + F⁺ + 2 e⁻", "eV": {"ωB97M-V": 21.74, "PBE0-D3(BJ)": 21.71, "r²SCAN-D4": 22.02, "B2GP-PLYP-D3(BJ)": 21.71, "CCSD(T)": 21.71}, "agreement": "They agree on its sign, and span 0.31 eV (1% of ωB97M-V's).", "of_which_eV": {"zero-point": -0.11, "spin–orbit": 0.0}, "dissociation_energy_of_MoH2F3⁺_into_these_in_ωB97M-V_eV": 12.97}, {"dissociative attachment": "e⁻ + MoH2F3 → MoH2F2⁻ + F", "eV": {"ωB97M-V": 2.9, "PBE0-D3(BJ)": 2.93, "r²SCAN-D4": 3.21, "B2GP-PLYP-D3(BJ)": 2.98, "CCSD(T)": 2.93}, "agreement": "They agree on its sign, and span 0.31 eV (11% of ωB97M-V's).", "of_which_eV": {"zero-point": -0.18, "spin–orbit": 0.0}, "dissociation_energy_of_MoH2F3⁻_into_these_in_ωB97M-V_eV": 5.13}, {"dissociative attachment": "e⁻ + MoH2F3 → MoH2F2 + F⁻", "eV": {"ωB97M-V": 0.98, "PBE0-D3(BJ)": 1.06, "r²SCAN-D4": 1.21, "B2GP-PLYP-D3(BJ)": 0.98, "CCSD(T)": 1.04}, "agreement": "They agree on its sign, and span 0.23 eV (23% of ωB97M-V's).", "of_which_eV": {"zero-point": -0.11, "spin–orbit": 0.0}, "dissociation_energy_of_MoH2F3⁻_into_these_in_ωB97M-V_eV": 3.2}, {"ion pair": "e⁻ + MoH2F3 → MoH2F2⁺ (rearranged) + F⁻ + e⁻", "eV": {"ωB97M-V": 9.86, "PBE0-D3(BJ)": 10.06, "r²SCAN-D4": 10.28, "B2GP-PLYP-D3(BJ)": 9.91, "CCSD(T)": 9.99}, "agreement": "They agree on its sign, and span 0.42 eV (4% of ωB97M-V's).", "of_which_eV": {"zero-point": -0.03, "spin–orbit": -0.01}}]}], "notes": ["In ωB97M-V the lowest dissociative ionisation here is e⁻ + MoH2F3 → MoHF3⁺ + H + 2 e⁻, at 11.28 eV. It's the lowest in the other methods too.", "In ωB97M-V the lowest dissociative attachment here is e⁻ + MoH2F3 → MoHF3⁻ + H, at 0.23 eV. It's the lowest in the other methods too."]}, "structures": [{"species": "MoH2F3", "spin": "doublet", "⟨S²⟩_in_ωB97M-V": 0.75, "starts_relaxed": {"by the learned potential": 16, "by DFT": 6}, "in_ωB97X-D3(BJ)": {"parts": [{"part": "Mo", "count": 1, "Hirshfeld_charge_e": 0.84, "Hirshfeld_spin": 0.85}, {"part": "H", "count": 2, "distances_Å": {"Mo–H": 1.641}, "Hirshfeld_charge_e": -0.05, "Hirshfeld_spin": 0.0}, {"part": "F", "count": 1, "distances_Å": {"Mo–F": 1.867}, "Hirshfeld_charge_e": -0.27, "Hirshfeld_spin": 0.02}, {"part": "F", "count": 1, "distances_Å": {"Mo–F": 1.837}, "Hirshfeld_charge_e": -0.23, "Hirshfeld_spin": 0.08}, {"part": "F", "count": 1, "distances_Å": {"Mo–F": 1.851}, "Hirshfeld_charge_e": -0.25, "Hirshfeld_spin": 0.05}], "angles_degrees": {"F–Mo–F": [110, 116, 119], "F–Mo–H": [79, 84, 96, 106, 120, 129], "H–Mo–H": [53]}, "zero_point_energy_eV": 0.565, "harmonic_wavenumbers_cm⁻¹": "29i 166 186 210 589 667 690 716 730 939 2086 2128", "atoms_Å": "Mo 0.000 0.000 0.000; H -1.380 -0.415 -0.786; H -1.444 -0.363 0.673; F 0.193 0.754 1.697; F 0.855 -1.602 -0.278; F 0.109 1.312 -1.301"}}, {"species": "MoH2F3⁺", "spin": "triplet", "⟨S²⟩_in_ωB97M-V": 2.01, "spins_relaxed": ["singlet", "triplet"], "electronic_energies_of_other_low_spins_over_this_one_eV": {"singlet": {"ωB97M-V": 0.33, "PBE0-D3(BJ)": 0.36, "r²SCAN-D4": 0.36, "B2GP-PLYP-D3(BJ)": 0.39, "note": "This is a mixture of spins (⟨S²⟩ is 0.86 in ωB97M-V), so the pure singlet's gap may differ much. It's probably about twice as large."}}, "starts_relaxed": {"by the learned potential": 44, "by DFT": 18}, "in_ωB97X-D3(BJ)": {"parts": [{"part": "Mo", "count": 1, "Hirshfeld_charge_e": 1.2, "Hirshfeld_spin": 1.6}, {"part": "H", "count": 2, "distances_Å": {"Mo–H": 1.963}, "Hirshfeld_charge_e": 0.12, "Hirshfeld_spin": 0.03}, {"part": "F", "count": 3, "distances_Å": {"Mo–F": 1.801}, "Hirshfeld_charge_e": -0.15, "Hirshfeld_spin": 0.11}], "angles_degrees": {"F–Mo–F": [119, 120], "F–Mo–H": [83, 88, 89, 100, 106], "H–Mo–H": [23]}, "zero_point_energy_eV": 0.594, "harmonic_wavenumbers_cm⁻¹": "94 174 186 191 269 272 769 804 805 937 1270 3814", "atoms_Å": "Mo 0.000 0.000 0.000; H -1.888 0.415 0.341; H -1.705 -0.015 0.977; F 0.761 0.778 1.434; F -0.072 -1.798 -0.068; F -0.291 0.965 -1.494"}}, {"species": "MoH2F3⁻", "spin": "triplet", "⟨S²⟩_in_ωB97M-V": 2.01, "spins_relaxed": ["singlet", "triplet"], "electronic_energies_of_other_low_spins_over_this_one_eV": {"singlet": {"ωB97M-V": 0.19, "PBE0-D3(BJ)": 0.21, "r²SCAN-D4": 0.16, "B2GP-PLYP-D3(BJ)": 0.22, "note": "This is a mixture of spins (⟨S²⟩ is 0.70 in ωB97M-V), so the pure singlet's gap may differ much."}}, "starts_relaxed": {"by the learned potential": 44, "by DFT": 18}, "in_ωB97X-D3(BJ)": {"parts": [{"part": "Mo", "count": 1, "Hirshfeld_charge_e": 0.49, "Hirshfeld_spin": 1.76}, {"part": "H", "count": 1, "distances_Å": {"Mo–H": 1.753}, "Hirshfeld_charge_e": -0.22, "Hirshfeld_spin": 0.02}, {"part": "H", "count": 1, "distances_Å": {"Mo–H": 1.672}, "Hirshfeld_charge_e": -0.15, "Hirshfeld_spin": 0.03}, {"part": "F", "count": 2, "distances_Å": {"Mo–F": 1.922}, "Hirshfeld_charge_e": -0.36, "Hirshfeld_spin": 0.07}, {"part": "F", "count": 1, "distances_Å": {"Mo–F": 1.968}, "Hirshfeld_charge_e": -0.39, "Hirshfeld_spin": 0.05}], "angles_degrees": {"F–Mo–F": [91, 171], "F–Mo–H": [87, 88, 93, 118, 158], "H–Mo–H": [84]}, "zero_point_energy_eV": 0.484, "harmonic_wavenumbers_cm⁻¹": "74 144 178 250 492 528 560 579 588 684 1771 1965", "atoms_Å": "Mo 0.000 0.000 0.000; H -1.400 -1.052 -0.069; H 0.410 -0.923 1.333; F -1.067 1.216 1.038; F 0.856 -1.204 -1.230; F 1.225 1.452 -0.513"}}], "notes_on_the_results": {"doubts": ["The singlet of MoH2F2 lies too close to its triplet to be sure of its spin.", "The doublet of MoH2F2⁻ lies too close to its quartet to be sure of its spin.", "In the reference determinant of CCSD(T), MoH2F3⁻ at the neutral's structure is a mixture of spins (⟨S²⟩ is 0.41, against 0.00 for a pure singlet), which makes CCSD(T) less sure."]}, "run_times": ["search over shapes, conformers and spins, with the learned potential OrbMol-v2, 2 runs (5 to 6 atoms): 13 to 18 s each on 4 vCPUs (AMD EPYC).", "ωB97X-D3(BJ) relaxations of a neutral species, with its vibrations, and its single points in four functionals and with spin–orbit coupling, and its ions at that structure, its Hartree–Fock orbitals and its dipole in small fields, in PySCF, 5 runs (1 to 6 atoms): 6 to 679 s each on 4 vCPUs (AMD EPYC).", "CCSD(T) in a quadruple-zeta basis, in PySCF, 12 runs (5 to 6 atoms): 186 to 1,602 s each on 16 vCPUs (AMD EPYC, Intel Xeon).", "search over the ions' shapes, conformers and spins, with the learned potential OrbMol-v2, 3 runs (5 to 6 atoms): 22 to 47 s each on 4 vCPUs (AMD EPYC, Intel Xeon).", "ωB97X-D3(BJ) relaxations of a cation, with its vibrations, and its single points in four functionals and with spin–orbit coupling, in PySCF, 5 runs (1 to 6 atoms): 4 to 873 s each on 4 vCPUs (AMD EPYC, Intel Xeon).", "ωB97X-D3(BJ) relaxations of an anion, with its vibrations, and its single points in four functionals and with spin–orbit coupling, in PySCF, 5 runs (1 to 6 atoms): 4 to 1,940 s each on 4 vCPUs (AMD EPYC, Intel Xeon).", "ωB97X-D3(BJ) relaxations of a cation, with a single point in ωB97M-V, in PySCF (6 atoms): 51 s on 4 vCPUs (AMD EPYC).", "CCSD(T) in a quadruple-zeta basis, in PySCF, 6 runs (1 atoms): 4 to 8 s each on 4 vCPUs (AMD EPYC).", "CCSD(T) in a quadruple-zeta basis, in PySCF, 6 runs (5 atoms): 124 to 450 s each on 8 vCPUs (AMD EPYC, Intel Xeon).", "a repeat of two charges' ωB97M-V single points, for the orbital between them, in PySCF (6 atoms): 128 s on 4 vCPUs (Intel Xeon)."]}